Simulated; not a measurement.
{"formula": "HfTi6Sn4", "space_group": "R-3m", "property": "surface energy and work function", "of": {"face": "(0 0 0 1)", "termination": "Sn, with 3 Ti at 0.45 Å beneath it as cut"}, "method": {"name": "r²SCAN on a slab", "program": "dft", "known_error": "In our r²SCAN tests on four faces of Fe and Ni, work functions were 0.25 to 1.0 eV too low, and Fe's mean surface energy matched measurement; other magnets' are untested."}, "notes": ["The slab was started in the crystal's magnetic order, and no other was tried at the face.", "The surface stress is rough: in our test on one face of a metal, it went from 0.8 to 1.9 N/m with the mesh and the thickness.", "The moments are sizes, for each element's outermost atoms, however deep those lie. Each is within a sphere whose radius is about 0.4 of its atom's shortest bond, so a change in that bond at the face changes the value by that alone.", "The cut breaks 21.1 Ti–Sn (2.85 Å) and 21.1 Ti–Ti (3.18 Å) bonds per nm², for the two new faces together.", "The slab is bare and stoichiometric. A learned potential (PET-OMat) chose its cut and starting positions, from which r²SCAN relaxed it. A reconstruction may have been missed, and no other thickness was tried.", "The values leave out spin–orbit coupling.", "The remaining notes are on the crystal's structure and ground state.", "r²SCAN can give a metal moments that are too large, or that the real one lacks, and can choose the wrong order."], "caution": "The crystal's structure or ground state is in some doubt; see the notes after the results.", "structure": {"cell": {"a": 5.727, "c": 22.515}, "sites": [["Hf", "3a", 0, 0, 0], ["Ti", "18h", 0.1622, 0.8378, 0.439], ["Sn", "6c", 0, 0, 0.1259], ["Sn", "6c", 0, 0, 0.332]], "relaxed_in": "r²SCAN", "starting_structure": "a calculated one from the Open Quantum Materials Database", "slab": {"atoms": 22, "thickness_A": 15.0, "surface_cell": {"a": 5.73, "b": 5.73, "gamma": 120.0}}}, "values": {"surface_energy_J_per_m2": 1.33, "work_function_eV": 4.59, "tensile_surface_stress_averaged_over_directions_N_per_m": 3.0, "outer_atoms_move_out_from_slab_middle_A": {"Sn": 0.25}, "moment_within_spheres_of_topmost_atoms_μB": {"Ti": 0.93}, "their_moment_within_spheres_in_the_crystal_μB": {"Ti": 0.7}}, "ground_state": {"method": "r²SCAN", "program": "dft", "energy_above_hull_meV_per_atom": 14, "magnetic_order": "antiferromagnetic", "kind_of_order_is_decided_in_this_method": false}, "notes_on_the_results": {"notes": ["The remaining notes are on the crystal's structure and ground state.", "The magnetic order is undecided, since the lowest states are too close to rank with confidence."]}, "run_times": {"this_property": ["The learned potential PET-OMat, first guess at the structure, which DFT may not use (22 atoms): 7 s on 4 vCPUs (AMD EPYC).", "The learned potential PET-OMat, screening and relaxations of candidate slabs, 4 runs (at most 96 atoms): from 47 s (1 face) to 2.6 min (10 faces) on 16 vCPUs, summing to 5.3 min.", "r²SCAN relaxation in a fixed cell, 4 runs (spin-polarised, cell with vacuum): from 38 s (22 atoms, 49 k-points, 4 steps) to 29 min (66 atoms, 21 k-points, 8 steps) on 16 vCPUs, summing to 41 min.", "r²SCAN single point, 7 runs (spin-polarised): from 42 s (22 atoms, 100 k-points, cell with vacuum) to 13 min (66 atoms, 40 k-points, cell with vacuum) on 16 vCPUs, summing to 38 min.", "Together these used 23 vCPU-hours.", "These runs were for 4 cuts of its faces together."]}}